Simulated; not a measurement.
{"material": "amorphous Si₅₆Mg₃₉Ti₅ oxide", "family": "silicate glasses and oxynitrides", "design": {"base": "Si", "second": "Ti", "second_percent": 5, "third": "Mg", "third_percent": 39, "fourth": null, "fourth_percent": 0, "nitrogen": 0}, "nominal_atomic_percent": {"Mg": 14.94, "O": 61.69, "Si": 21.46, "Ti": 1.92}, "method": "One cell of this glass, which learned potentials quenched from the melt and DFT then relaxed. One cell's values scatter about the glass's. Springs kept the hot anions from pairing. So fast a quench leaves more disorder than a real glass has, and the composition may really crystallise or unmix. VASP then calculated the cells in r²SCAN+rVV10 at one k-point, without spin. A cell counts as relaxed if no force is over 0.15 eV/Å. A learned potential proposes how the ions follow a strain or a field, and directions in which it slides are pinned. That can leave one cell's modulus a fifth too high. The moduli are Voigt's averages, an upper bound. Neighbours are counted within 1.32 times the cation's usual distance to its three nearest anions, and their means are over the cations. The mean bond length averages each kind of bond's median. The formation energy is from the elements' crystals and molecules, whose runs had their own cutoff and k-meshes, with no correction. The electrons' responses are plain r²SCAN's. The spectrum is of independent electrons on a finer mesh, with the empty bands raised by HSE06's shift. Tauc's line is fitted where α is 30,000 to 200,000 per cm, and no gap is given where it ends well below the cells' lowest transitions. The index is at 633 nm, from ε∞ in a finite field, with that spectrum's dispersion.", "check_against_measurements": {"summary": "Against measurements on dense films and bulk glasses of oxides and oxynitrides, this method's mean error, and its root-mean-square error in a change, were: density 1% low and 5% (45 cases); Young's modulus 18% low and 21% (29 cases); index 1% high and 3% (34 cases); dielectric constant κ 3% low and 37% (76 cases); Tauc gap 13% low and 23% (31 cases, and 1 with no value). Over amorphous materials of all sorts, they were 1% high and 2% for 50 bond lengths, and 1% high and 13% for 53 coordination numbers. No formation energy or thermal conductivity was compared.", "properties": {"density": {"bar": "met", "least_change_taken_as_resolved": "12%"}, "Young's modulus": {"bar": "missed, with an error in a change of 21% (23% among films), against a bar of 11% and 64% for predicting no change", "least_change_taken_as_resolved": "26%"}, "refractive index": {"bar": "missed, with an error in a change of 4.1% among films, against a bar of 3.5% and 19% for predicting no change", "least_change_taken_as_resolved": "7%"}, "dielectric constant κ": {"bar": "missed, with an error in a change of 37% (45% among films), against a bar of 15% and 90% for predicting no change", "least_change_taken_as_resolved": "57%"}, "Tauc gap": {"bar": "missed, with an error in a change of 23%, against a bar of 9% and 39% for predicting no change", "least_change_taken_as_resolved": "26%"}, "mean bond length": {"bar": "missed, with an error in a change of 2.7% among films, against a bar of 2% and 22% for predicting no change", "least_change_taken_as_resolved": "4%"}, "mean coordination number": {"bar": "missed, with an error in a change of 13% (15% among films), against a bar of 10% and 69% for predicting no change", "least_change_taken_as_resolved": "17%"}}}, "atoms_in_the_cell": {"Mg": 15, "O": 63, "Si": 22, "Ti": 2}, "density_g_per_cm3": 2.549, "youngs_modulus_gpa": 73.21, "mean_coordination": 4.205, "mean_bond_length_angstrom": 1.793, "formation_energy_ev_per_atom": -2.977, "static_dielectric_constant": 6.304, "refractive_index": 1.566, "tauc_gap_ev": 4.432, "bulk_modulus_gpa": 57.423, "shear_modulus_gpa": 28.431, "electronic_dielectric_constant": 2.416, "hse06_gap_between_levels_at_gamma_ev": 4.538, "failures": [], "structure_from_the_learned_potential": {"cubic_cell_side_angstrom": 11.107, "positions_angstrom": {"Mg": [[2.806, 1.666, 5.819], [10.847, 7.201, 6.982], [1.618, 10.947, 2.754], [8.091, 4.338, 2.009], [9.334, 5.732, 4.394], [9.705, 8.335, 9.895], [4.13, 1.661, 2.682], [10.468, 0.355, 1.052], [5.509, 2.564, 5.047], [10.298, 3.552, 10.966], [7.787, 10.572, 10.704], [6.116, 7.03, 2.916], [7.309, 4.531, 7.144], [0.965, 6.566, 10.112], [4.015, 6.825, 0.354]], "O": [[4.84, 6.425, 9.835], [8.189, 10.507, 1.522], [8.285, 3.459, 0.15], [10.821, 7.028, 4.962], [5.035, 8.001, 1.626], [2.28, 9.583, 9.218], [2.147, 6.098, 0.448], [7.209, 3.093, 5.712], [4.023, 1.288, 0.098], [8.737, 1.395, 4.21], [8.354, 10.854, 6.964], [10.717, 0.534, 7.934], [3.957, 5.041, 7.73], [6.061, 3.519, 8.48], [6.102, 6.297, 7.402], [8.837, 3.926, 3.822], [10.6, 5.286, 10.209], [1.372, 4.234, 2.29], [8.451, 4.479, 8.757], [9.77, 2.873, 6.126], [7.305, 8.455, 6.656], [4.707, 0.84, 4.463], [9.175, 5.943, 2.396], [1.95, 9.188, 6.641], [7.808, 8.092, 2.641], [3.746, 5.615, 2.292], [1.223, 10.669, 0.646], [9.684, 0.249, 10.414], [5.477, 10.302, 0.374], [3.862, 10.374, 2.495], [1.485, 6.676, 3.014], [10.634, 11.084, 5.439], [2.157, 0.13, 4.854], [8.482, 1.822, 8.757], [8.091, 9.355, 9.176], [9.943, 9.12, 7.238], [3.085, 8.877, 0.397], [10.844, 2.583, 9.292], [4.657, 3.4, 3.437], [2.012, 2.995, 0.14], [8.925, 7.716, 0.345], [6.653, 1.248, 10.45], [8.764, 9.975, 4.054], [5.991, 7.03, 4.787], [8.148, 5.984, 5.955], [2.195, 1.73, 2.491], [1.31, 7.258, 8.252], [3.974, 9.389, 4.906], [9.546, 6.973, 8.502], [4.5, 3.733, 0.707], [1.456, 2.745, 6.653], [10.812, 4.977, 7.594], [1.412, 8.997, 4.031], [0.476, 8.402, 10.624], [3.65, 2.971, 9.263], [4.327, 2.628, 6.643], [10.809, 0.161, 2.911], [3.86, 7.776, 7.81], [5.875, 1.393, 1.919], [10.914, 2.352, 1.244], [6.228, 9.92, 3.471], [6.286, 5.141, 2.166], [10.487, 8.181, 2.55]], "Si": [[9.752, 0.142, 4.082], [9.763, 5.425, 8.824], [0.443, 7.705, 3.68], [4.861, 4.399, 2.196], [6.862, 6.99, 6.084], [7.727, 9.732, 2.841], [4.481, 3.524, 7.987], [9.937, 1.233, 9.187], [3.549, 2.798, 10.846], [4.787, 10.42, 3.948], [8.625, 2.824, 4.961], [2.112, 5.633, 1.989], [4.678, 6.423, 8.268], [5.566, 0.861, 0.477], [4.401, 9.403, 1.223], [9.166, 7.455, 1.859], [9.982, 10.731, 6.828], [1.677, 9.47, 10.775], [2.387, 8.437, 8.037], [2.377, 9.691, 5.179], [8.236, 9.326, 7.591], [1.32, 2.748, 1.613]], "Ti": [[11.078, 3.141, 7.358], [7.465, 2.934, 9.721]]}}, "structure_relaxed_by_dft": {"cubic_cell_side_angstrom": 11.076, "positions_angstrom": {"Mg": [[2.752, 1.693, 5.845], [10.819, 7.166, 6.965], [1.611, 10.899, 2.739], [8.098, 4.295, 2.003], [9.313, 5.718, 4.372], [9.675, 8.359, 9.852], [4.123, 1.62, 2.721], [10.418, 0.354, 1.061], [5.497, 2.518, 5.06], [10.279, 3.555, 10.948], [7.745, 10.543, 10.684], [6.108, 6.982, 2.893], [7.277, 4.527, 7.122], [0.959, 6.554, 10.108], [4.003, 6.759, 0.361]], "O": [[4.778, 6.367, 9.788], [8.186, 10.444, 1.527], [8.268, 3.426, 0.143], [10.789, 7.019, 4.948], [5.033, 7.95, 1.596], [2.271, 9.596, 9.188], [2.121, 6.075, 0.487], [7.187, 3.081, 5.721], [3.978, 1.278, 11.041], [8.699, 1.364, 4.227], [8.352, 10.847, 6.935], [10.717, 0.525, 7.937], [3.944, 5.067, 7.611], [6.013, 3.531, 8.457], [6.101, 6.309, 7.391], [8.819, 3.903, 3.826], [10.558, 5.286, 10.182], [1.38, 4.214, 2.362], [8.405, 4.479, 8.736], [9.75, 2.853, 6.13], [7.281, 8.461, 6.602], [4.762, 0.792, 4.45], [9.216, 5.882, 2.348], [1.92, 9.175, 6.626], [7.827, 8.013, 2.644], [3.762, 5.573, 2.291], [1.216, 10.66, 0.651], [9.642, 0.249, 10.388], [5.437, 10.258, 0.326], [3.863, 10.315, 2.489], [1.547, 6.675, 3.066], [10.635, 11.055, 5.433], [2.188, 0.158, 4.848], [8.461, 1.833, 8.708], [8.039, 9.351, 9.144], [9.921, 9.094, 7.232], [3.059, 8.838, 0.395], [10.81, 2.593, 9.281], [4.663, 3.358, 3.441], [1.982, 3.018, 0.168], [8.906, 7.7, 0.32], [6.626, 1.232, 10.378], [8.761, 9.91, 4.067], [5.965, 6.999, 4.761], [8.134, 5.972, 5.936], [2.202, 1.703, 2.482], [1.321, 7.238, 8.248], [3.958, 9.333, 4.903], [9.493, 6.985, 8.482], [4.49, 3.699, 0.702], [1.45, 2.819, 6.65], [10.755, 5.013, 7.559], [1.391, 9.015, 4.018], [0.466, 8.397, 10.58], [3.557, 3.083, 9.221], [4.293, 2.614, 6.628], [10.781, 0.158, 2.908], [3.862, 7.802, 7.783], [5.804, 1.373, 1.853], [10.865, 2.356, 1.275], [6.224, 9.816, 3.452], [6.294, 5.098, 2.151], [10.494, 8.139, 2.512]], "Si": [[9.731, 0.127, 4.086], [9.705, 5.438, 8.807], [0.46, 7.694, 3.674], [4.87, 4.349, 2.194], [6.848, 6.981, 6.057], [7.733, 9.655, 2.845], [4.437, 3.551, 7.946], [9.907, 1.238, 9.165], [3.505, 2.813, 10.792], [4.796, 10.341, 3.941], [8.602, 2.802, 4.969], [2.121, 5.61, 2.03], [4.656, 6.425, 8.215], [5.5, 0.852, 0.405], [4.388, 9.352, 1.204], [9.175, 7.403, 1.824], [9.982, 10.703, 6.821], [1.667, 9.463, 10.744], [2.378, 8.436, 8.021], [2.371, 9.681, 5.172], [8.204, 9.318, 7.558], [1.308, 2.742, 1.646]], "Ti": [[11.036, 3.184, 7.362], [7.431, 2.928, 9.686]]}}, "run_times": ["melt and quench on the learned potential PET-MAD-S 1.6 (with VASP's single points, to correct its pressure), 6 runs (99 to 102 atoms): 2,831 to 6,957 s each on 4 vCPUs (AMD EPYC, Intel Xeon).", "r²SCAN+rVV10 relaxation in VASP, 6 runs (99 to 102 atoms): 307 to 803 s each on 16 vCPUs (AMD EPYC).", "r²SCAN response to a field in VASP, 4 runs (99 to 102 atoms): 865 to 1,199 s each on 16 vCPUs (AMD EPYC).", "r²SCAN+rVV10 force constants in VASP, 4 runs (99 to 102 atoms): 607 to 710 s each on 16 vCPUs (AMD EPYC).", "r²SCAN+rVV10 elastic constants in VASP, 6 runs (99 to 102 atoms): 629 to 2,179 s each on 16 vCPUs (AMD EPYC, Intel Xeon).", "HSE06 levels in VASP, 4 runs (99 to 102 atoms): 164 to 192 s each on 16 vCPUs (AMD EPYC, Intel Xeon).", "r²SCAN optical spectrum in VASP, 4 runs (99 to 102 atoms): 364 to 1,126 s each on 16 vCPUs (AMD EPYC, Intel Xeon).", "r²SCAN response to a field in VASP (again, by damped steps, as the Born charges had missed their sum rule) (102 atoms): 2,172 s on 16 vCPUs (AMD EPYC)."]}